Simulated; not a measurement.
{"formula": "TlBaClF4", "space_group": "C2/m", "property": "spin–orbit splittings at the band edges", "method": {"name": "r²SCAN with spin–orbit coupling", "program": "dft", "known_error": "In our tests on 11 semiconductors with no atom heavier than tellurium, r²SCAN's split-off energies were typically 5% under the measured ones (in Carrier and Wei, arXiv:cond-mat/0403409), while its gaps are usually too narrow, and its spin splittings have had only one test against measurement (Sakano et al., arXiv:1205.3005)."}, "notes": ["The bands, and so the gap, were made self-consistent with spin–orbit coupling, with no atom moved.", "The crystal has an inversion, which with time reversal keeps every level twofold, so no band's spins are split.", "The remaining notes are on the crystal's structure and ground state.", "The gap of a halide in r²SCAN is typically 25 to 35% too narrow, by our tests."], "values": {"r²SCAN_gap_without_the_coupling_eV": 3.48, "r²SCAN_gap_with_the_coupling_eV": 3.48, "valence_top_at": "Γ", "conduction_bottom_at": "Γ", "valence_spin_splitting_meV": 0, "valence_spin_splitting_coefficient_α_eV_Å": 0, "conduction_spin_splitting_meV": 0, "conduction_spin_splitting_coefficient_α_eV_Å": 0}, "structure": {"cell": {"a": 11.786, "b": 7.747, "c": 7.934, "beta": 108.01}, "sites": [["Tl", "4i", 0.2382, 0, 0.1431], ["Ba", "4i", 0.4012, 0, 0.7067], ["Cl", "4i", 0.1053, 0, 0.8446], ["F", "4i", 0.3906, 0, 0.0362], ["F", "4i", 0.3947, 0, 0.3721], ["F", "8j", 0.1867, 0.206, 0.2815]], "relaxed_in": "r²SCAN", "starting_structure": "a calculated one from the Alexandria database"}, "ground_state": {"method": "r²SCAN", "program": "dft", "energy_above_hull_meV_per_atom": 116, "magnetic_order": "none"}, "notes_on_the_results": {"notes": ["Without the coupling, neither edge is a threefold level that lies clear of the other bands, so no split-off energy is given."]}, "run_times": {"this_property": ["r²SCAN+SOC single point with band energies (14 atoms, 24 k-points, with a search for the band edges over many further k-points): 7 s on 16 vCPUs (AMD EPYC)."]}}